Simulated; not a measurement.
{"formula": "InAlAs2", "space_group": "P-4m2", "property": "Seebeck coefficient against doping and temperature", "of": {"carriers": "holes"}, "method": {"name": "Boltzmann equation at a constant relaxation time, on HSE06's bands with spin–orbit coupling, as our own script fitted them to its levels and r²SCAN's", "program": "The DFT code and BoltzTraP2 26.3.1"}, "notes": ["BoltzTraP2 interpolated the bands from 181 k-points that symmetry leaves distinct, and misses further points near the edges by about 1 meV.", "Each mass is that of one parabolic band with as many holes and the same conductivity or Seebeck coefficient.", "The values without an axis are for grains of all orientations side by side.", "While one sign of carrier conducts, the coefficient depends on how the relaxation time changes with energy, and not on its length. The second set of values has scattering in proportion to the density of states, which in doped crystals missed measurements by more, nearly always falling short, and sometimes had the wrong sign.", "Doping only moves the Fermi level in the static crystal's bands, which is crude at 10²¹ per cm³. Phonon drag and polarons are left out, and whether the crystal can be so doped or so heated isn't calculated.", "The remaining notes are on the crystal's structure and ground state.", "The gap in r²SCAN+rVV10 is typically 20 to 30% too narrow, by our tests."], "caution": "Some of these results are doubtful; see the notes after them.", "structure": {"cell": {"a": 4.144, "c": 5.875}, "sites": [["In", "1a", 0, 0, 0], ["Al", "1c", 0.5, 0.5, 0.5], ["As", "2g", 0, 0.5, 0.2714]], "relaxed_in": "r²SCAN+rVV10", "starting_structure": "a calculated one, made by putting other elements into a structure from the Materials Project or the Crystallography Open Database and relaxing it with the learned potential PET-OMat"}, "values": {"net_doping_per_cm3": [1e+18, 1e+19, 1e+20, 1e+21], "seebeck_coefficient_microvolt_per_K": {"300 K": [368, 208, 108, 40], "600 K": [541, 350, 190, 79], "900 K": [630, 434, 252, 115]}, "seebeck_coefficient_with_scattering_by_density_of_states_microvolt_per_K": {"300 K": [244, 82, 44, 14], "600 K": [391, 205, 87, 29], "900 K": [486, 293, 136, 47]}, "seebeck_coefficient_by_axis_microvolt_per_K": {"a": {"300 K": [360, 201, 109, 38], "600 K": [536, 346, 187, 76], "900 K": [626, 430, 249, 112]}, "c": {"300 K": [398, 228, 108, 45], "600 K": [555, 362, 195, 86], "900 K": [641, 445, 261, 120]}}, "conductivity_over_relaxation_time_1e18_per_ohm_m_s": {"300 K": [0.074, 0.64, 5.1, 44], "600 K": [0.055, 0.54, 5.0, 43], "900 K": [0.05, 0.5, 4.8, 42]}, "conductivity_over_relaxation_time_by_axis_1e18_per_ohm_m_s": {"a": {"300 K": [0.086, 0.72, 5.6, 46], "600 K": [0.061, 0.6, 5.4, 45], "900 K": [0.054, 0.53, 5.1, 44]}, "c": {"300 K": [0.05, 0.47, 4.3, 41], "600 K": [0.044, 0.44, 4.2, 40], "900 K": [0.042, 0.42, 4.1, 39]}}, "undoped_seebeck_coefficient_microvolt_per_K": {"900 K": -521}, "undoped_seebeck_coefficient_with_scattering_by_density_of_states_microvolt_per_K": {"900 K": -798}, "undoped_seebeck_coefficient_by_axis_microvolt_per_K": {"a": {"900 K": -551}, "c": {"900 K": -418}}, "undoped_conductivity_over_relaxation_time_1e18_per_ohm_m_s": {"900 K": 0.00048}, "undoped_conductivity_over_relaxation_time_by_axis_1e18_per_ohm_m_s": {"a": {"900 K": 0.00056}, "c": {"900 K": 0.00032}}, "undoped_carriers_of_each_sign_per_cm3": {"900 K": 1800000000000000.0}, "fermi_level_below_the_valence_band_top_eV": {"300 K": [-0.04, 0.03, 0.14, 0.38], "600 K": [-0.16, -0.04, 0.11, 0.37], "900 K": [-0.32, -0.14, 0.06, 0.35]}, "conductivity_mass_in_electron_masses": {"300 K": [0.38, 0.44, 0.55, 0.64], "600 K": [0.51, 0.52, 0.56, 0.65], "900 K": [0.57, 0.57, 0.59, 0.67]}, "seebeck_mass_in_electron_masses": {"300 K": [0.38, 0.48, 0.86, 1.3], "600 K": [0.72, 0.76, 0.94, 1.4], "900 K": [0.96, 0.98, 1.1, 1.4]}, "highest_power_factor_over_relaxation_time_1e10_W_per_m_K2_s": {"300 K": 7.2, "600 K": 27, "900 K": 56}, "doping_at_that_power_factor_per_cm3": {"300 K": 8e+20, "600 K": 1e+21, "900 K": 1e+21}, "seebeck_coefficient_at_that_power_factor_microvolt_per_K": {"300 K": 44, "600 K": 79, "900 K": 115}, "with_a_coefficient_of_at_least_100_microvolt_per_K": {"highest_power_factor_over_relaxation_time_1e10_W_per_m_K2_s": {"300 K": 6.3, "600 K": 26}, "doping_at_that_power_factor_per_cm3": {"300 K": 1e+20, "600 K": 6e+20}, "seebeck_coefficient_at_that_power_factor_microvolt_per_K": {"300 K": 101, "600 K": 100}}, "gap_of_these_bands_eV": 1.43}, "ground_state": {"method": "r²SCAN+rVV10", "program": "dft", "energy_above_hull_meV_per_atom": 12, "magnetic_order": "none"}, "notes_on_the_results": {"notes": ["The bands are r²SCAN's, corrected by a fit to HSE06's own levels at 63 k-points. Near the edges the fit misses a point that is left out of it by about 2 meV, on average.", "The bands have a gap of 1.43 eV, against a gap of 1.16 eV in r²SCAN with spin–orbit coupling.", "Within 0.3 eV of their top, the valence bands have maxima at Γ (one valley) and at Γ (one valley, 0.14 eV lower).", "The undoped values hang on the gap, and the coefficient above all on the assumption that electrons and holes have the same relaxation time. At 900 K they hold only for a perfect crystal, since a real one's defects can outnumber so few carriers. At 300 and 600 K the gap is too wide for the sums to give them.", "The highest power factor is sought among the dopings of 10¹⁷ to 10²¹ per cm³ that give the coefficient the carriers' own sign, and leave the Fermi level within 0.5 eV of the gap. At 600 and 900 K it is still rising at one of those limits. At 300 and 600 K its coefficient is under 100 μV/K in size, so the carriers' own conduction of heat would leave a poor thermoelectric.", "The remaining notes are on the crystal's structure and ground state.", "Another structure of this formula, one from Alexandria in space group I-42d, lies 12 meV per atom below the crystal."], "on_the_method": {"known_error": "In our only tests with gaps over 1 eV in r²SCAN, on three oxides and TiCoSb, whose gaps reach 2.2 eV, it fell short of all 14 measured coefficients, typically by a third."}}, "run_times": {"this_property": ["r²SCAN single point, 2 runs (4 atoms): 4 s (96 k-points) and 5 s (392 k-points) on 4 vCPUs (AMD EPYC).", "r²SCAN single point with band energies, 2 runs (4 atoms, 96 k-points): 3 s (bands at 14 k-points) and 5 s (bands at 78 k-points) on 4 vCPUs (AMD EPYC).", "r²SCAN+SOC single point with band energies, 4 runs (4 atoms, 96 k-points): from 13 s (bands at 15 k-points) to 23 s (bands at 63 k-points) on 4 vCPUs (AMD EPYC), summing to 72 s.", "r²SCAN+SOC single point with band energies (4 atoms, 96 k-points, bands at 88 k-points): 8 s on 16 vCPUs (AMD EPYC).", "Gaussian-process model of a hybrid's correction to the bands, 3 runs: 2 s each on 4 vCPUs (AMD EPYC), summing to 6 s.", "HSE06+SOC single point with band energies, 2 runs (4 atoms, 64 k-points, light settings): 60 s (bands at 28 k-points) and 61 s (bands at 20 k-points) on 16 vCPUs (AMD EPYC).", "BoltzTraP2, band interpolation and Boltzmann transport (4 atoms, 12 bands, 181 irreducible k-points): 15 s on 4 vCPUs (AMD EPYC).", "BoltzTraP2, band interpolation and search for valleys (4 atoms, 12 bands, 181 irreducible k-points): 13 s on 4 vCPUs (AMD EPYC).", "Together these used 43 vCPU-minutes."]}}